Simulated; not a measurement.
{"formula": "YCoH4", "space_group": "Cmcm", "property": "altermagnetism and spin splitting", "method": {"name": "r²SCAN", "program": "dft", "known_error": "Its classing of a given order agreed with a second analysis for all 137 antiferromagnets in our tests, so it is as sure as the calculated order and structure."}, "notes": ["These values belong to the calculated collinear order, which may well not be the real one, and another order would have others.", "The remaining notes are on the crystal's structure and ground state.", "A non-collinear magnetic order, of which none was calculated, may be lower.", "r²SCAN can choose the wrong magnetic order, or give one to a crystal that really has none."], "caution": "The crystal's structure or ground state is in some doubt; see the notes after the results.", "structure": {"cell": {"a": 3.582, "b": 11.611, "c": 4.742}, "sites": [["Y", "4c", 0, 0.3663, 0.25], ["Co", "4c", 0, 0.0965, 0.25], ["H", "4a", 0, 0, 0], ["H", "4c", 0, 0.5918, 0.25], ["H", "8f", 0, 0.193, 0.0007]], "relaxed_in": "r²SCAN", "starting_structure": "a calculated one from the Alexandria database"}, "values": {"is_altermagnet": false, "largest_spin_moment_within_a_sphere_μB": 1.22}, "ground_state": {"method": "r²SCAN", "program": "dft", "energy_above_hull_meV_per_atom": 0, "magnetic_order": "antiferromagnetic"}, "notes_on_the_results": {"notes": ["In the calculated order, spins are opposed in all of the Co–Co pairs at 3.26 Å and in all at 3.58 Å. The real crystal's pattern can be another.", "It isn't an altermagnet, since a translation takes one spin's atoms to the other's, which makes the two spins' bands the same at every k-point. None of the orders that were searched is one.", "The remaining notes are on the crystal's structure and ground state.", "Calculated moments can open a gap as narrow as this crystal's in one that is really a metal, as r²SCAN's do in TaSe₂, though a real gap may also be wider."]}}